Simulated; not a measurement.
{"formula": "K3CeP2S8", "space_group": "P2_1/c", "property": "magnetic ordering temperature, exchange couplings and magnons", "method": {"name": "r²SCAN+rVV10 fit to collinear orders' energies, with a classical Monte Carlo", "program": "The DFT code and UppASD 6.0.2", "known_error": "Our tests had too few crystals with such spins to give its error."}, "notes": ["These values belong to the calculated collinear order, which may well not be the real one, and another order would have others.", "The couplings are from the energies of collinear orders, with the relaxed crystal held. 8 runs were made, in cells of up to 112 atoms. The k-meshes have 12 to 18 points.", "The Curie–Weiss temperature is much rougher than an ordering temperature, and can have the wrong sign where couplings compete.", "With the same couplings, quantum spins S would have mean-field and Curie–Weiss temperatures (S + 1)/S times as large as these classical ones.", "The remaining notes are on the crystal's structure and ground state.", "r²SCAN leaves the 4f electron of trivalent Ce at the Fermi level, which can make an insulator a metal. A partly filled 4f shell has several states in r²SCAN, and a calculation can end in one that is up to 0.1 eV per atom above the lowest.", "r²SCAN+rVV10 can choose the wrong magnetic order, or give one to a crystal that really has none."], "caution": "Some of these results are doubtful; see the notes after them.", "structure": {"cell": {"a": 9.058, "b": 16.939, "c": 9.397, "beta": 91.15}, "sites": [["K", "4e", 0.1151, 0.2102, 0.3684], ["K", "4e", 0.2293, 0.026, 0.9827], ["K", "4e", 0.3834, 0.7034, 0.6277], ["Ce", "4e", 0.2763, 0.5137, 0.0323], ["P", "4e", 0.0242, 0.6002, 0.775], ["P", "4e", 0.4906, 0.1051, 0.2508], ["S", "4e", 0.04, 0.02, 0.3146], ["S", "4e", 0.0648, 0.6282, 0.5719], ["S", "4e", 0.165, 0.6589, 0.9105], ["S", "4e", 0.1886, 0.1301, 0.6787], ["S", "4e", 0.2901, 0.622, 0.2805], ["S", "4e", 0.3665, 0.1749, 0.1253], ["S", "4e", 0.454, 0.5154, 0.7448], ["S", "4e", 0.4573, 0.1284, 0.463]], "relaxed_in": "r²SCAN+rVV10", "starting_structure": "a measured one from the Crystallography Open Database"}, "values": {"curie_temperature_K": null}, "ground_state": {"method": "r²SCAN+rVV10", "program": "dft", "energy_above_hull_meV_per_atom": 0, "magnetic_order": "ferromagnetic", "kind_of_order_is_decided_in_this_method": false}, "notes_on_the_results": {"notes": ["Those differ slightly, which adds to the error of any difference between the runs, and can by itself fail a check.", "The fit is too poor for any of the figures below to be given as a value. Such a misfit comes from couplings of more than two spins, from orbitals that are filled differently in different orders, or from longer couplings than could be fitted.", "They are fitted to E = −Σ J e·e over pairs of unit vectors, so a positive J favours parallel spins. There are 3 couplings, out to 9.3 Å, which take in those of longer bonds. Of the couplings, 2 are too small to tell from none, and taken as none. The fit misses the energies by 1.3 meV per spin, where those energies span 5.7 meV per spin. The spins are Ce 1.0 μB, by the orders' net moments. Spin–orbit coupling is left out, and the functional describes the f moments of Ce badly, so what follows may be far from the truth.", "The chief couplings in meV, each with the first atom's number of such neighbours: Ce–Ce +3.37 (1 at 4.14 Å).", "All of one atom's couplings add up to: Ce +3.37 meV.", "In the model this order is stable against every small turn, so no spiral, canting or other order lies lower.", "In a classical Monte Carlo (UppASD) it is disordered even at a twenty-fifth of the 13 K of mean field, so no ordering temperature or magnons are given. Its couplings of over a twentieth of the strongest join the spins only into small groups. The Curie–Weiss temperature is +13 K for these classical spins.", "The remaining notes are on the crystal's structure and ground state.", "The magnetic order is undecided, since the lowest states are too close to rank with confidence.", "Beside the open 4f shell of trivalent Ce, the gap in r²SCAN+rVV10 usually opens at the 4f levels, and one of this size was typically a third of HSE06's in our tests."]}, "run_times": {"this_property": ["r²SCAN+rVV10 single point, 3 runs (spin-polarised): from 21 min (112 atoms, 12 k-points) to 23 min (56 atoms, 18 k-points) on 32 vCPUs, summing to 67 min.", "r²SCAN+rVV10 single point, 4 runs (spin-polarised): from 9.3 min (56 atoms, 18 k-points) to 31 min (112 atoms, 12 k-points) on 16 vCPUs (AMD EPYC), summing to 81 min.", "r²SCAN+rVV10 single point, with its SCF unconverged, 2 runs (112 atoms, 12 k-points, spin-polarised): 23 to 29 min each on 16 vCPUs (AMD EPYC).", "r²SCAN+rVV10 single point (56 atoms, 18 k-points, spin-polarised): 59 s on 16 vCPUs (AMD EPYC).", "UppASD, classical Heisenberg Monte Carlo temperature scan with the model's ground state and spin waves (4 spins and 2 couplings per cell, supercells of some thousands of spins): 6 s on 16 vCPUs (AMD EPYC).", "Together these used 71 vCPU-hours."]}}